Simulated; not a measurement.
{"material": "AlN with Ca on 8.33% of the cation sites and Hf on 8.33% of the cation sites, as a (0001) film at +2% biaxial strain", "wanted": "its permittivity, stiffness and piezoelectric constants", "series": ["AlN with 4 X on cation sites and 4 Hf on cation sites, in a cell of 48 formula units, as a film at +2% strain: the element X changes", "AlN with 4 Ca on cation sites and 4 X on cation sites, in a cell of 48 formula units, as a film at +2% strain: the element X changes", "AlN with 4 Ca on cation sites and 4 Hf on cation sites, in a cell of 48 formula units, as a film: the strain changes", "AlN with n Ca on cation sites and n Hf on cation sites, in a cell of 48 formula units, as a film at +2% strain: the number n changes"], "method": "Plane-wave PAW DFT in our DFT code, at 0 K, in a neutral periodic cell of 48 formula units, Al40Ca4Hf4N48, with a smooth cutoff centred at 570 eV (510 in HSE06). Structures were searched with the learned potential PET-MAD, and relaxed on the forces of r²SCAN+rVV10. The cations are in one fixed quasi-random arrangement. The film is a bulk cell with no surfaces, whose plane is held at this strain from the same composition's stress-free wurtzite phase (positive is tensile). Its height is free. Values in r²SCAN, PBEsol and LDA are each relaxed again in that functional, on its own lattice. Gaps are between the last filled and the first empty level on four k-points that include Γ, after a search for lower electronic states, and HSE06's are on the r²SCAN+rVV10 structures. Optical permittivities and Born charges are by perturbation theory, on k-points that our DFT code refines. The ions' harmonic response, the stiffness and the Berry phases are by finite differences on the k-point (¼, ¼, ¼).", "definitions": "Permittivities are relative and at fixed strain, stiffnesses are at fixed field, and piezoelectric constants are the proper ones. All are those of one domain, with no part from moving walls, hopping defects or a change of phase. Axis 3 is c, from a cation to the anion that it bonds along c, and the tensors are averaged about it. d33f = e33/C33 and e31f = e31 − e33·C13/C33 are a clamped film's, kt² = e33²/(e33² + ε₀·ε33·C33), and the sound speed is the longitudinal one at open circuit. Stiffnesses are the slopes of the stress in the strained state, and C13 is that of σ3. The effective polar frequency is that at which one vibration with all the Born charges' strength would give the ions' part of the permittivity. The shifts are means along axis 3, for a field or a strain along it, and linearity is tested only there. Coordinations are Hoppe's effective ones.", "known_errors": ["Mean errors of r²SCAN+rVV10 against measurements at room temperature, with marks that were set beforehand: undoped wurtzites' stiffness, 5% on 15 values (mark 10%); undoped wurtzites' piezoelectric constants, 17% on 6 values (mark 20%); undoped wurtzites' static permittivity, 8% on 5 values (mark 15%); AlScN's stiffness, 5% on 14 values (mark 10%) and 8% on 6 changes with doping (mark 50%); AlScN's piezoelectric constants e, 10% on 11 values (mark 20%) and 22% on 2 changes with doping (mark 50%); AlScN's piezoelectric constants d, 13% on 7 values (mark 30%); d33 in wurtzite alloys other than AlScN, 57% on 4 values (mark 30%), which misses; their gain in d33, 37% on 6 changes with doping (mark 50%); AlN alloys' coupling, 36% on 7 values (mark 30%) and 65% on 2 changes with doping (mark 50%), which misses; AlN alloys' sound speed, 6% on 5 values (mark 7%) and 20% on 3 changes with doping (mark 50%); AlN alloys' static permittivity, 19% on 8 values (mark 20%); wurtzites' optical permittivity, 12% on 11 values (mark 10%) and 37% on 5 changes with doping (mark 50%), which misses.", "For AlN and its alloys alone, the sizes were off by these amounts: static permittivity −35 to +15% (9 values); constants e −13 to +24% (14 values); constants d −22 to +28% (9 values); coupling −4 to +94% (7 values); stiffness −16 to +14% (19 values); optical permittivity −6 to −3% (3 values).", "Most alloys' measured values are films' or resonators', and laboratories differ by up to about half, so that error may not all be the method's. Strained films, GaN's piezoelectric constants and hosts other than AlN, GaN and ZnO weren't checked against measurements.", "Against denser k-meshes, in three alloys, the semilocal permittivities, stiffnesses and e33 moved by 0.2% at most, and the shears' e by under 2%.", "In 8 polar cells VASP, along our DFT code's patterns of shifts, differed on average by 12.6% in the ions' part of ε33, 1.2% in e33 and 0.3% in C33.", "In 12 nitride alloys, the standard deviation between two or three quasi-random arrangements was 0 to 8% in e33, 1 to 12% in d33f and 0 to 5% in ε33."], "phases": {"wurtzite": {"static_permittivity_33": {"r²SCAN+rVV10": 11.61, "r²SCAN": 11.62, "PBEsol": 12.57, "LDA": 12.3}, "static_permittivity_11": {"r²SCAN+rVV10": 9.07, "r²SCAN": 9.12, "PBEsol": 9.62, "LDA": 9.4}, "optical_permittivity_33": {"r²SCAN+rVV10": 4.86, "r²SCAN": 4.83, "PBEsol": 5.34, "LDA": 5.25}, "optical_permittivity_11": {"r²SCAN+rVV10": 4.64, "r²SCAN": 4.62, "PBEsol": 5.06, "LDA": 4.98}, "e33_C_per_m2": {"r²SCAN+rVV10": 2.24, "r²SCAN": 2.17, "PBEsol": 2.39, "LDA": 2.49}, "e31_C_per_m2": {"r²SCAN+rVV10": -0.55, "r²SCAN": -0.52, "PBEsol": -0.6, "LDA": -0.64}, "e15_C_per_m2": {"r²SCAN+rVV10": -0.2, "r²SCAN": -0.19, "PBEsol": -0.22, "LDA": -0.24}, "d33f_pm_per_V": {"r²SCAN+rVV10": 9.2, "r²SCAN": 8.89, "PBEsol": 11.02, "LDA": 11.08}, "e31f_C_per_m2": {"r²SCAN+rVV10": -1.59, "r²SCAN": -1.5, "PBEsol": -1.83, "LDA": -1.96}, "thickness_coupling_kt2_percent": {"r²SCAN+rVV10": 16.7, "r²SCAN": 15.8, "PBEsol": 19.1, "LDA": 20.2}, "C33_GPa": {"r²SCAN+rVV10": 243, "r²SCAN": 244, "PBEsol": 217, "LDA": 225}, "C11_GPa": {"r²SCAN+rVV10": 306, "r²SCAN": 304, "PBEsol": 287, "LDA": 302}, "C12_GPa": {"r²SCAN+rVV10": 119, "r²SCAN": 116, "PBEsol": 117, "LDA": 125}, "C13_GPa": {"r²SCAN+rVV10": 113, "r²SCAN": 111, "PBEsol": 112, "LDA": 119}, "C44_GPa": {"r²SCAN+rVV10": 111, "r²SCAN": 111, "PBEsol": 103, "LDA": 107}, "sound_speed_along_c_km_per_s": {"r²SCAN+rVV10": 8.57, "r²SCAN": 8.57, "PBEsol": 8.24, "LDA": 8.34}, "gap_eV": {"r²SCAN+rVV10": 2.91, "r²SCAN": 2.94, "PBEsol": 2.51, "LDA": 2.49, "HSE06": 3.72}, "lattice_constants_A": {"r²SCAN+rVV10": [3.267, 4.958], "r²SCAN": [3.271, 4.968], "PBEsol": [3.275, 4.951], "LDA": [3.249, 4.905]}, "what_explains_them_in_r²SCAN+rVV10": {"c_over_a": 1.517, "mean_u": 0.3942, "least_and_most_buckling_of_a_column_A": [0.19, 0.62], "volume_per_cation_site_A3": 22.91, "density_g_per_cm3": 3.965, "by_element": {"Al": {"coordination": 3.9, "bond_A": 1.917, "bader_charge_e": 2.49, "born_charge_11_33_e": [2.58, 2.75], "shift_against_N_pm_per_MV_per_cm": 0.28, "shift_against_N_pm_per_percent_of_strain": 1.13}, "Ca": {"coordination": 4.1, "bond_A": 2.275, "bader_charge_e": 1.44, "born_charge_11_33_e": [2.12, 2.33], "shift_against_N_pm_per_MV_per_cm": 0.35, "shift_against_N_pm_per_percent_of_strain": 2.36}, "Hf": {"coordination": 4.1, "bond_A": 2.068, "bader_charge_e": 2.35, "born_charge_11_33_e": [3.53, 4.2], "shift_against_N_pm_per_MV_per_cm": 0.41, "shift_against_N_pm_per_percent_of_strain": 1.9}, "N": {"coordination": 3.7, "bond_A": 1.934, "bader_charge_e": -2.39, "born_charge_11_33_e": [-2.62, -2.83]}}, "mean_stress_in_the_plane_GPa": 6.9, "effective_polar_frequency_11_33_per_cm": [590, 515], "ions'_part_of_the_permittivity_33": {"linear": 6.76, "between fields of ±1 MV/cm": 6.76}, "with_the_ions_clamped": {"e33_C_per_m2": -0.35, "C33_GPa": 391}, "ions'_part_of_e33_C_per_m2": {"linear": 2.59, "between strains of ±0.5%": 2.59}}}}, "changes": {"from": "AlN with Ca on 8.33% of the cation sites and Hf on 8.33% of the cation sites, as a (0001) film at 0% biaxial strain", "the wurtzite phase's static permittivity along c": {"r²SCAN+rVV10": 0.67, "r²SCAN": 0.64, "PBEsol": 0.83, "LDA": 0.84, "methods_agree_on_the_sign": "yes"}, "the wurtzite phase's e33, in C/m²": {"r²SCAN+rVV10": 0.51, "r²SCAN": 0.5, "PBEsol": 0.56, "LDA": 0.58, "methods_agree_on_the_sign": "yes"}, "the wurtzite phase's d33 with its plane clamped, in pm/V": {"r²SCAN+rVV10": 3.24, "r²SCAN": 3.12, "PBEsol": 4.13, "LDA": 4.16, "methods_agree_on_the_sign": "yes"}, "the wurtzite phase's thickness coupling kt², in %": {"r²SCAN+rVV10": 7.1, "r²SCAN": 6.8, "PBEsol": 8.3, "LDA": 8.7, "methods_agree_on_the_sign": "yes"}, "the wurtzite phase's C33, in GPa": {"r²SCAN+rVV10": -47, "r²SCAN": -46, "PBEsol": -48, "LDA": -51, "methods_agree_on_the_sign": "yes"}}, "r²SCAN+rVV10_structure_of_the_wurtzite_phase": {"cell_A": [[9.801, 0.0, 0.0], [0.0, 11.317, 0.0], [0.0, 0.0, 9.915]], "fractional_positions": {"Al": "0.0012 0.9991 0.0000; 0.1636 0.2464 0.9969; 0.0004 0.1620 0.2502; 0.1592 0.4064 0.2497; 0.9961 0.9987 0.5029; 0.1596 0.2508 0.5022; 0.9973 0.1658 0.7497; 0.1606 0.4086 0.7513; 0.0075 0.5032 0.9948; 0.1579 0.7554 0.0021; 0.0015 0.6716 0.2559; 0.1573 0.9236 0.2510; 0.9949 0.5006 0.5086; 0.1526 0.7579 0.5051; 0.9975 0.6690 0.7504; 0.1594 0.9203 0.7556; 0.3291 0.9973 0.9985; 0.5007 0.2531 0.0048; 0.3303 0.1734 0.2457; 0.5040 0.4036 0.2491; 0.5026 0.2445 0.4974; 0.3321 0.1571 0.7543; 0.3293 0.4913 0.0140; 0.4972 0.7520 0.9988; 0.5068 0.9277 0.2568; 0.5117 0.7561 0.5075; 0.4968 0.9162 0.7523; 0.8324 0.2507 0.9923; 0.6682 0.1593 0.2559; 0.6729 0.9968 0.5063; 0.8344 0.2465 0.5043; 0.6654 0.1663 0.7451; 0.8389 0.4192 0.7554; 0.6632 0.4997 0.9960; 0.8453 0.7517 0.9963; 0.8367 0.9241 0.2568; 0.6775 0.5014 0.5093; 0.8376 0.7527 0.5072; 0.6775 0.6726 0.7531; 0.8422 0.9150 0.7501", "Ca": "0.3313 0.0077 0.4905; 0.5048 0.4042 0.7459; 0.3299 0.6684 0.7518; 0.6683 0.0029 0.9829", "Hf": "0.3269 0.6722 0.2317; 0.3283 0.4907 0.4814; 0.8394 0.4128 0.2399; 0.6717 0.6734 0.2421", "N": "0.9971 0.0039 0.1926; 0.1585 0.2481 0.1885; 0.9975 0.1648 0.4436; 0.1396 0.4108 0.4382; 0.9986 0.0055 0.6941; 0.1624 0.2448 0.6968; 0.9970 0.1661 0.9427; 0.1672 0.4137 0.9472; 0.0132 0.5090 0.1893; 0.1509 0.7607 0.1946; 0.9958 0.6621 0.4463; 0.1387 0.9086 0.4353; 0.0013 0.4992 0.7008; 0.1397 0.7644 0.6918; 0.0039 0.6638 0.9439; 0.1635 0.9175 0.9517; 0.3316 0.0034 0.2035; 0.5057 0.2429 0.1970; 0.3283 0.2058 0.4298; 0.5227 0.4127 0.4471; 0.3262 0.9945 0.7178; 0.4952 0.2150 0.6802; 0.3333 0.1683 0.9507; 0.4947 0.4206 0.9758; 0.3305 0.4838 0.2179; 0.5016 0.7663 0.1929; 0.3327 0.6779 0.4493; 0.5252 0.9079 0.4427; 0.3082 0.4828 0.6763; 0.5271 0.7584 0.6932; 0.3277 0.6602 0.9951; 0.4745 0.9026 0.9407; 0.6722 0.0003 0.2117; 0.8336 0.2383 0.1898; 0.6722 0.1647 0.4477; 0.8352 0.4150 0.4468; 0.6735 0.9988 0.7056; 0.8346 0.2543 0.6952; 0.6640 0.1995 0.9309; 0.8381 0.4211 0.9562; 0.6599 0.4963 0.1924; 0.8477 0.7581 0.1928; 0.6736 0.6644 0.4471; 0.8354 0.9149 0.4502; 0.6940 0.5137 0.6970; 0.8374 0.7511 0.6968; 0.6694 0.6684 0.9571; 0.8615 0.9038 0.9367"}}, "run_times": ["one phase's search with PET-MAD, and its r²SCAN+rVV10 relaxations in our DFT code, 2 runs (96 atoms): 186 to 216 s each on 8 vCPUs (AMD EPYC).", "one phase's r²SCAN+rVV10 relaxations in our DFT code as a clamped film, with starts and steps from PET-MAD (96 atoms): 136 s on 8 vCPUs (Intel Xeon).", "r²SCAN+rVV10 relaxations and responses to fields and strains, for 1 phase, in our DFT code (96 atoms): 1,720 s on 16 vCPUs (AMD EPYC).", "the phases relaxed again in r²SCAN, in our DFT code, with steps from PET-MAD (96 atoms): 185 s on 8 vCPUs (Intel Xeon).", "r²SCAN relaxations and responses to fields and strains, for 1 phase, in our DFT code (96 atoms): 843 s on 16 vCPUs (Intel Xeon).", "the phases relaxed again in PBEsol, in our DFT code, with steps from PET-MAD (96 atoms): 56 s on 8 vCPUs (Intel Xeon).", "PBEsol relaxations and responses to fields and strains, for 1 phase, in our DFT code (96 atoms): 354 s on 16 vCPUs (Intel Xeon).", "the phases relaxed again in LDA, in our DFT code, with steps from PET-MAD (96 atoms): 65 s on 8 vCPUs (AMD EPYC).", "LDA relaxations and responses to fields and strains, for 1 phase, in our DFT code (96 atoms): 275 s on 16 vCPUs (Intel Xeon).", "HSE06 single points in our DFT code, with a search for lower electronic states (96 atoms): 350 s on 16 vCPUs (Intel Xeon)."]}